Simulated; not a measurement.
{"formula": "SrCaLaSbO6", "space_group": "P-1", "property": "orbital make-up of the electronic states", "method": {"name": "r²SCAN, with Löwdin's projections of the states", "program": "our DFT code", "known_error": "In our tests on 61 crystals, our DFT code and VASP agreed within 0.05 eV on a centre and 1 point on a share nine times in ten, but another choice of orbitals often changes a share by 10 to 60% of itself, and typically moves a centre by 0.1 eV, or by 0.3 for an early metal's d and 0.7 for a metal's p."}, "notes": ["Our DFT code projects the states on free atoms' orbitals, made orthogonal by Löwdin's method, and our own script averages over energy, so counts and shares are approximate.", "A shell's centre is the mean energy of the middle 80% of its filled states, over all its element's atoms, and its marks are the means around their 10% and 90% points. Its count includes its share of the bonds, so a formally empty shell has one too.", "What a shell has below the lowest energy that is counted, as in the 2s bands of N, O and F, is left out, so its count can be short.", "Energies are from the valence-band top, and states are counted down to −12 eV, or −17 for Sb 5s. A shell may have gaps between its marks, so its centre is a mean and needn't be a level. Weight in a distant band can pull a mark far out, and the centre too.", "The shares of the highest filled and the lowest empty state are means over any states that are degenerate with them. Those within 0.3 eV can differ, since a flatter band nearby can outweigh that state.", "The rest of the states lies in shells that aren't named, such as most elements' outer s, or in no orbital, as between the atoms. Most metals' empty p shells aren't projected on, so their neighbours' counts and shares take in part of that weight.", "The empty d shells of Sr and Ca are projected on for the shares, and not for the counts.", "The d shells of Sr, Ca and La are wide enough to take in part of the neighbours' states, so their weight in the filled states can be too high.", "The f shell of La is empty in the free atom, so its count is mixed in from other states, and its weight in the filled states depends much on the projection.", "r²SCAN puts the empty f levels of La too low, so their share of the lowest empty states can be too high.", "These states are calculated without spin–orbit coupling, which would split Sb 5p.", "The remaining notes are on the crystal's structure and ground state.", "The gap in r²SCAN is typically 20 to 30% too narrow, by our tests."], "caution": "The crystal's structure or ground state is in some doubt; see the notes after the results.", "structure": {"cell": {"a": 5.789, "b": 6.016, "c": 8.366, "alpha": 90.12, "beta": 89.65, "gamma": 89.99}, "sites": [["Sr", "2i", 0.0116, 0.5503, 0.2461], ["Ca", "2i", 0.4845, 0.0462, 0.2543], ["La", "1a", 0, 0, 0], ["La", "1h", 0.5, 0.5, 0.5], ["Sb", "1b", 0, 0, 0.5], ["Sb", "1e", 0.5, 0.5, 0], ["O", "2i", 0.1224, 0.0399, 0.7233], ["O", "2i", 0.1756, 0.2714, 0.4357], ["O", "2i", 0.2151, 0.3245, 0.0387], ["O", "2i", 0.2772, 0.82, 0.4403], ["O", "2i", 0.3333, 0.7796, 0.0706], ["O", "2i", 0.4049, 0.5667, 0.7753]], "relaxed_in": "r²SCAN", "starting_structure": "a calculated one from the Materials Project"}, "values": {"filled_shells": {"La 5d": {"electrons_per_atom": 1.2, "centre_eV": -2.28, "lower_mark_eV": -4.3, "upper_mark_eV": -0.9}, "La 4f": {"electrons_per_atom": 0.3, "centre_eV": -1.24, "lower_mark_eV": -3.4, "upper_mark_eV": -0.4}, "Sb 5s": {"electrons_per_atom": 0.7, "centre_eV": -6.99, "lower_mark_eV": -9.4, "upper_mark_eV": -6.8}, "Sb 5p": {"electrons_per_atom": 1.1, "centre_eV": -3.85, "lower_mark_eV": -4.2, "upper_mark_eV": -3.3}, "O 2p": {"electrons_per_atom": 5.1, "centre_eV": -1.61, "lower_mark_eV": -3.9, "upper_mark_eV": -0.5}}, "shares_within_0.3_eV_of_the_valence_band_top_percent": {"O 2p": 93, "La 4f": 1, "Ca 3d": 1, "Sr 4d": 1, "La 5d": 1, "the rest": 3}, "shares_within_0.3_eV_of_the_conduction_band_bottom_percent": {"La 5d": 30, "Sb 5s": 29, "O 2p": 18, "Ca 3d": 5, "Sr 4d": 4, "La 4f": 3, "the rest": 10}, "shares_of_the_highest_filled_state_percent": {"O 2p": 94, "La 4f": 1, "Ca 3d": 1, "Sr 4d": 1, "the rest": 3}, "shares_of_the_lowest_empty_state_percent": {"La 5d": 31, "Sb 5s": 30, "O 2p": 17, "Ca 3d": 7, "Sr 4d": 5, "the rest": 11}}, "ground_state": {"method": "r²SCAN", "program": "our DFT code", "energy_above_hull_meV_per_atom": 51, "magnetic_order": "none"}, "notes_on_the_results": {"notes": ["The remaining notes are on the crystal's structure and ground state.", "Learned potentials relaxed some other structures of this formula and put them higher, and DFT didn't calculate them, so one may still be lower."]}, "run_times": {"this_property": ["Our DFT code, r²SCAN single point with density of states, 2 runs (20 atoms, 60 k-points, 630-point k-mesh for the density of states): 62 to 84 s each on 16 vCPUs (AMD EPYC).", "Of these, the runs added for the analysis of the shells (methods run: r²SCAN) used 17 vCPU-minutes.", "Of these, the runs added for the analysis of the band edges (methods run: r²SCAN) used 22 vCPU-minutes.", "A calculation may also rest on runs that weren't added for it."]}}